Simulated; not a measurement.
{"formula": "AgZnPS4", "space_group": "I-4", "property": "band gap", "method": {"name": "HSE06, without phonons or spin–orbit coupling, but for the values that name the coupling", "program": "dft", "known_error": "In our tests on 80 compounds of Cu or Ag, HSE06 missed the measured gap by 0.35 eV on average, and was usually too narrow."}, "notes": ["Coordinates of k are in the reciprocal axes of the conventional cell."], "structure": {"cell": {"a": 5.797, "c": 9.269}, "sites": [["Ag", "2a", 0, 0, 0], ["Zn", "2b", 0, 0, 0.5], ["P", "2c", 0, 0.5, 0.25], ["S", "8g", 0.2026, 0.2693, 0.3611]], "relaxed_in": "r²SCAN", "starting_structure": "a calculated one from the Open Quantum Materials Database"}, "values": {"band_gap_eV": 3.56, "gap_type": "indirect", "valence_top_at": "zone-boundary point k = (0.5, 0.5, 0)", "conduction_bottom_at": "Γ", "least_direct_gap_eV": 3.68, "least_direct_gap_at": "zone-boundary point k = (0.5, 0.5, 0)", "band_gap_with_spin_orbit_eV": 3.55}, "measured": ["Measured on AgZnPS4 (phase not stated): band gap 2.76 eV.", "Measured on AgZnPS4 (Pna21): band gap 2.76 eV (powder, optical gap)."], "ground_state": {"method": "r²SCAN", "program": "dft", "energy_above_hull_meV_per_atom": 0, "band_gap_eV": 2.79, "magnetic_order": "none"}, "notes_on_the_results": {"notes": ["The gap with spin–orbit coupling is HSE06's, less the 0.01 eV that the coupling takes from the gap in r²SCAN on this structure."]}, "run_times": {"this_property": ["HSE06 single point with band energies (7 atoms, 4×4×4 k-mesh, bands at 2 k-points): 15 s on 16 vCPUs (AMD EPYC).", "r²SCAN+SOC single point with band energies (7 atoms, 4×4×4 k-mesh, with a search for the band edges over many further k-points): 11 s on 16 vCPUs (AMD EPYC).", "Together these used 6.9 vCPU-minutes.", "Of these, the runs added for a study of the band edges with spin–orbit coupling (methods run: r²SCAN+SOC) used 2.9 vCPU-minutes.", "A calculation may also rest on runs that weren't added for it."]}}